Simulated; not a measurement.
{"formula": "WCoPt6", "space_group": "C2/m", "property": "Bader charges", "method": {"name": "r²SCAN, with Bader's analysis of the density", "program": "our DFT code", "known_error": "In our tests on over 100 crystals, our DFT code's and VASP's mean charges of an element differed by 0.01 e in the median, and by about 0.3 e at most, in perchlorates, where our DFT code's match a calculation with all the electrons."}, "notes": ["Sites are numbered by element in the order of the structure's list, and are given only where an element's atoms differ by 0.05 e or more.", "A Bader charge is not an oxidation state: in a salt it's usually smaller, and in an alloy it also counts how the atoms share the space.", "Our own script averages the atoms' charges, and gives any maximum of the density on a bond between two like atoms of a non-metal or metalloid to those atoms.", "Electrons between the atoms, as in an electride, count as an atom's unless the density has a maximum there.", "The values leave out spin–orbit coupling.", "The remaining notes are on the crystal's structure and ground state.", "r²SCAN puts the magnetic metals Cr, Fe and Co too low in energy beside many of their compounds, so one that has been made can seem unstable, most of all where that element is among its competing phases.", "r²SCAN can give a metal moments that are too large, or that the real one lacks, and can choose the wrong order."], "structure": {"cell": {"a": 8.827, "b": 3.877, "c": 7.747, "beta": 116.08}, "sites": [["W", "2a", 0, 0, 0], ["Co", "2c", 0, 0, 0.5], ["Pt", "4i", 0.2498, 0, 0.3762], ["Pt", "4i", 0.25, 0, 0.8748], ["Pt", "4i", 0.4983, 0, 0.7526]], "relaxed_in": "r²SCAN", "starting_structure": "a calculated one from the Alexandria database"}, "values": {"mean_charges_e": {"W": 1.46, "Co": 0.73, "Pt": -0.36}, "charges_of_unlike_sites_e": {"Pt1": -0.33, "Pt2": -0.4, "Pt3": -0.37}, "mean_basin_volumes_Å3": {"W": 12.3, "Co": 10.2, "Pt": 16.1}}, "ground_state": {"method": "r²SCAN", "program": "our DFT code", "energy_above_hull_meV_per_atom": 15, "magnetic_order": "ferromagnetic"}, "run_times": {"this_property": ["Our DFT code, r²SCAN single point with Bader charges (8 atoms, 960 k-points, spin-polarised): 95 s on 16 vCPUs (AMD EPYC)."]}}